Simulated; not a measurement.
{"formula": "MgZr3Pd12", "space_group": "P4/mmm", "property": "orbital make-up of the electronic states", "method": {"name": "r²SCAN, with Löwdin's projections of the states", "program": "our DFT code", "known_error": "In our tests on 61 crystals, our DFT code and VASP agreed within 0.05 eV on a centre and 1 point on a share nine times in ten, but another choice of orbitals often changes a share by 10 to 60% of itself, and typically moves a centre by 0.1 eV, or by 0.3 for an early metal's d and 0.7 for a metal's p."}, "notes": ["Our DFT code projects the states on free atoms' orbitals, made orthogonal by Löwdin's method, and our own script averages over energy, so counts and shares are approximate.", "A shell's centre is the mean energy of the middle 80% of its filled states, over all its element's atoms, and its marks are the means around their 10% and 90% points. Its count includes its share of the bonds, so a formally empty shell has one too.", "Energies are from the Fermi level, and states are counted down to −12 eV, or −17 for Zr 4d. A shell may have gaps between its marks, so its centre is a mean and needn't be a level. Weight in a distant band can pull a mark far out, and the centre too.", "Densities of states are of both spins, and are converged to about 5%, except beside narrow peaks and in dips. Those at the Fermi level are averaged over about 0.1 eV, so beside a steep edge they take in its tail.", "The rest of the states lies in shells that aren't named, such as most elements' outer s, or in no orbital, as between the atoms. Most metals' empty p shells aren't projected on, so their neighbours' counts and shares take in part of that weight."], "values": {"filled_shells": {"Zr 4d": {"electrons_per_atom": 2.8, "centre_eV": -3.15, "lower_mark_eV": -5.1, "upper_mark_eV": -0.7}, "Pd 4d": {"electrons_per_atom": 9.3, "centre_eV": -2.99, "lower_mark_eV": -4.8, "upper_mark_eV": -1.1}}, "states_at_the_fermi_level_per_eV_per_atom": 0.27, "mean_states_per_eV_per_atom_in_ranges_from_the_fermi_level": {"−1.5 to 0 eV": 0.89, "−0.3 to 0 eV": 0.49, "0 to 0.3 eV": 0.18, "0 to 1.5 eV": 0.3}, "shares_at_the_fermi_level_percent": {"Pd 4d": 38, "Zr 4d": 25, "the rest": 37}, "states_at_the_fermi_level_per_eV_per_atom_of_its_element": {"Zr 4d": 0.36, "Pd 4d": 0.13}}, "structure": {"cell": {"a": 3.99, "c": 15.9}, "sites": [["Mg", "1a", 0, 0, 0], ["Zr", "1b", 0, 0, 0.5], ["Zr", "2g", 0, 0, 0.2433], ["Pd", "1c", 0.5, 0.5, 0], ["Pd", "1d", 0.5, 0.5, 0.5], ["Pd", "2h", 0.5, 0.5, 0.2505], ["Pd", "4i", 0, 0.5, 0.125], ["Pd", "4i", 0, 0.5, 0.3752]], "relaxed_in": "r²SCAN", "starting_structure": "a calculated one from the Alexandria database"}, "ground_state": {"method": "r²SCAN", "program": "our DFT code", "energy_above_hull_meV_per_atom": 0, "magnetic_order": "none"}, "notes_on_the_results": {"notes": ["Within 1.5 eV of the Fermi level the density of states, per eV and atom and averaged over about 0.1 eV, is highest (1.68) at the upper end of that range. Within 1.5 eV of the Fermi level it is lowest (0.048) at +0.85 eV."]}, "run_times": {"this_property": ["Our DFT code, r²SCAN single point with density of states (16 atoms, 243 k-points, 1,445-point k-mesh for the density of states): 33 s on 16 vCPUs (AMD EPYC)."]}}